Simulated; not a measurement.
{"formula": "YGa2", "space_group": "Imma", "property": "optical response and colour of a metal", "method": {"name": "r²SCAN", "program": "dft", "known_error": "In our tests on 21 metals, its reflectance near 633 nm missed the measured one by 4 percentage points in the median, but by 19 to 28 in copper, TiN and AuAl₂, and in an earlier test by 38 in VN."}, "notes": ["The spectrum is that of independent particles, without local fields or spin–orbit coupling. The free electrons' damping isn't calculated, but taken as 0.1 eV. The transitions between bands are smeared by 0.1 eV, and their lifetimes, which would smooth peaks and dips, are left out.", "A reflectance is a flat surface's at normal incidence, and the colour is that of its mirror reflection in daylight. They and ε are means over polarisations. The film is free-standing and has that mean ε, and the sunlight is AM1.5G. The sphere is far smaller than the wavelength, and a value for a range is a mean over photon energy. The dip is the lowest clear local minimum from 390 to 750 nm, and its place is only rough.", "The lowest plasmon is taken as the first energy at which ε₁ rises through zero with an ε₂ under 2, or under 5 if that zero is sharp. The strongest peak of energy loss can lie far higher. Over 8 eV ε₁ often grazes zero, so the plasmon can be many eV wide, and another zero could have counted. Its energy hasn't been tested against measurement."], "caution": "The crystal's structure or ground state is in some doubt; see the notes after the results.", "values": {"unscreened_plasma_energy_of_free_electrons_eV": 4.12, "least_unscreened_plasma_energy_over_polarisations_eV": 3.76, "polarisation_of_plasmon_and_onset": "along b", "lowest_plasmon_eV": 14.35, "interband_onset_eV": null, "reflectance_percent": {"450 nm": 55, "550 nm": 52, "633 nm": 50, "650 nm": 50}, "permittivity_at_633_nm": {"ε1": 6.1, "ε2": 21}, "dip_in_reflectance": {"wavelength_nm": 670, "reflectance_percent": 50}, "interband_ε2": {"0.5 eV": 55, "0.75 eV": 37, "1 eV": 29, "1.25 eV": 23, "1.5 eV": 21, "2 eV": 21, "3 eV": 19, "5 eV": 7.2}, "colour_CIELAB": {"L*": 77, "a*": -1, "b*": -3, "C*": 3}, "sunlight_absorbed_by_an_opaque_piece_percent": 44, "daylight_through_a_10_nm_film_percent": 20, "width_of_hyperbolic_range_eV": 0.0, "absorption_of_a_small_sphere_in_water_um2_per_um3": {"400 to 700 nm": 11, "700 to 1350 nm": 5.9}, "mean_interband_ε2_from_800_to_2500_nm": 31}, "structure": {"cell": {"a": 4.211, "b": 6.999, "c": 8.185}, "sites": [["Y", "4e", 0, 0.25, 0.0606], ["Ga", "8h", 0, 0.0536, 0.6619]], "relaxed_in": "r²SCAN", "starting_structure": "a calculated one from the Alexandria database"}, "ground_state": {"method": "r²SCAN", "program": "dft", "energy_above_hull_meV_per_atom": 62, "magnetic_order": "none"}, "notes_on_the_results": {"notes": ["The free electrons' plasma energy is 4.12 eV (3.8 along a, 4.7 along b and 3.8 along c). The plasmon is given for light polarised along b, where the crystal conducts best. That polarisation's ε₁ first rises through zero at 1.47 eV, but with an ε₂ of 19 that is too damped to count as a plasmon. The lowest zero that is sharp, or has little loss, is the plasmon at 14.35 eV.", "For light polarised along b, the ε₂ of the transitions between bands is already over 1 at 0.3 eV, the lowest energy that is looked at, so no onset is given. A clear window, in which it stays under 1 just above the plasmon, is looked for only where the plasmon lies under 5 eV.", "At 633 nm, depending on the polarisation, it reflects 51% along a, 46% along b and 55% along c, a contrast of 9 points.", "The absorption of a small sphere of it in water has no strong, clear peak between 0.5 and 5 eV, but rises to 72 μm² per μm³ by 5 eV. The sphere's plasmon needs ε₁ near −3.5 and a small ε₂.", "From 2.35 eV to 3.17 eV, ε₁ is negative for one polarisation and positive for another, and that is the widest of several such stretches. But to count as hyperbolic it has to be larger in size than ε₂ in both, and no such range is 0.05 eV wide. Within that stretch it comes nearest at 2.63 eV, where ε is 6.5 + 22i along a, 2.7 + 20i along b and −7.1 + 24i along c.", "The remaining notes are on the crystal's structure and ground state.", "The crystal lies 62 meV per atom above another structure of this formula, a measured one (COD 1523117) in space group P6/mmm."]}, "run_times": {"this_property": ["r²SCAN single point with independent-particle optics (6 atoms, 540 k-points, 270-point k-mesh for the optics, 84 bands, k·p interpolation between the k-points): 85 s on 4 vCPUs (Intel Xeon)."]}}